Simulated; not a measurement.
{"formula": "RbLiCl2", "space_group": "Cmcm", "property": "relaxed structure and formation energy", "method": {"name": "r²SCAN+rVV10", "program": "dft", "known_error": "On compounds with a large volume per atom in our tests, it missed measured formation enthalpies by 0.06 eV per atom and volumes by 1.7% on average. Its competing phases and elements may have used any of our builds. Put on one zero, their energies agreed within 0.13 meV per atom in nine of ten, but about one magnetic run in fifty ended in another state."}, "notes": ["A learned potential took the relaxation's first steps, and DFT finished it. No distortion of lower symmetry was looked for, except any that an order of spins or orbitals brings, so the crystal may be unstable against one.", "The hull is built from a list of measured and predicted phases of these elements, in the same method. Most of those were relaxed by a learned potential and then loosely by DFT, which in a few left the potential's cell as it was.", "A label such as Cl1 counts that element's sites, in the structure's order.", "The formation energy is relative to bcc Rb, bcc Li and Cl₂ molecules.", "The gap of a halide in r²SCAN+rVV10 is typically 25 to 35% too narrow, by our tests."], "values": {"formation_energy_eV_per_atom": -2.208, "energy_above_hull_meV_per_atom": 0, "cohesive_energy_eV_per_atom": 3.48, "band_gap_eV": 5.85, "gap_is_direct": true, "least_direct_gap_eV": 5.85, "density_g_per_cm3": 2.6, "volume_Å3_per_atom": 26.04, "magnetic_order": "none", "dimensions_of_bonding": 3, "is_polar": false, "nearest_neighbours_Å": {"Li–Cl": 2.32, "Rb–Cl": 3.28}, "neighbours": {"Rb": "8 Cl (4 at 3.28, 2 at 3.29 and 2 at 3.66 Å)", "Li": "4 Cl (2 at 2.32 and 2 at 2.39 Å) [LiCl₄ tetrahedron, angles 100 to 118°]", "Cl1": "2 Li at 2.32 Å (180° apart) and 4 Rb at 3.28 Å", "Cl2": "2 Li at 2.39 Å (118° apart) and 4 Rb (2 at 3.29 and 2 at 3.66 Å)"}, "shortest_distances_of_other_pairs_Å": {"Rb–Li": 3.82}, "lowest_mixture_of_other_formulas": [{"formula": "Rb2LiCl3", "space_group": "Pnma", "share_of_atoms": 0.75, "formation_energy_eV_per_atom": -2.233, "structure_is_by_analogy": true}, {"formula": "LiCl", "space_group": "Fm-3m", "share_of_atoms": 0.25, "formation_energy_eV_per_atom": -2.126, "structure_is_from": "the Materials Project"}], "energy_above_that_mixture_meV_per_atom": -2}, "structure": {"cell": {"a": 4.09, "b": 14.351, "c": 7.098}, "sites": [["Rb", "4c", 0, 0.3705, 0.25], ["Li", "4c", 0, 0.1046, 0.25], ["Cl", "4a", 0, 0, 0], ["Cl", "4c", 0, 0.6907, 0.25]], "relaxed_in": "r²SCAN+rVV10", "before_relaxation": {"source": "a calculated one from the Materials Project", "space_group": "Cmcm", "cell": {"a": 4.122, "b": 14.422, "c": 7.184}, "sites": [["Rb", "4c", 0, 0.3706, 0.25], ["Li", "4c", 0, 0.1041, 0.25], ["Cl", "4a", 0, 0, 0], ["Cl", "4c", 0, 0.6901, 0.25]]}}, "notes_on_the_results": {"notes": ["Through its 4 Cl, Li shares corners with 4 Li (Li–Cl–Li 118 to 180°). That count leaves out Rb.", "Another structure of this formula, one built by analogy with a form of CsLiCl₂, in space group P4/nmm, lies 4 meV per atom above the crystal, which counts as a tie, and its volume is about 3% smaller.", "The relaxed crystal is itself among the listed phases, one from the Materials Project, and the Materials Project or the COD lists a sample in its space group.", "No moments survive from a start with parallel spins.", "The band gap is direct, at Γ."]}, "run_times": {"relaxation_and_ground_state": ["r²SCAN+rVV10 single point, 2 runs (8 atoms): 10 s (192 k-points) and 12 s (48 k-points, spin-polarised) on 4 vCPUs (AMD EPYC).", "r²SCAN+rVV10 relaxation (8 atoms, 48 k-points, 5 steps): 11 s on 4 vCPUs (AMD EPYC).", "r²SCAN+rVV10 single point with band energies, 2 runs (8 atoms, 48 k-points): 6 s (bands at 4 k-points) and 11 s (bands at 71 k-points) on 4 vCPUs (AMD EPYC).", "Together these used 3.3 vCPU-minutes."]}}